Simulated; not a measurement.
{"formula": "Gd2CCl", "space_group": "R-3m", "property": "surface energy and work function", "of": {"face": "(1 0 -1 4)", "termination": "Gd, with CCl at 0.22 Å beneath it as cut"}, "method": {"name": "r²SCAN on a slab", "program": "dft", "known_error": "In our r²SCAN tests on four faces of Fe and Ni, work functions were 0.25 to 1.0 eV too low, and Fe's mean surface energy matched measurement; other magnets' are untested."}, "notes": ["The slab was started in the crystal's magnetic order, and no other was tried at the face.", "The surface stress is rough: in our test on one face of a metal, it went from 0.8 to 1.9 N/m with the mesh and the thickness.", "The moments are sizes, for each element's outermost atoms, however deep those lie. Each is within a sphere whose radius is about 0.4 of its atom's shortest bond, so a change in that bond at the face changes the value by that alone.", "The cut breaks 6.7 Gd–C (2.50 Å), 6.7 Gd–Cl (3.02 Å) and 6.7 Gd–Gd (3.35 Å) bonds per nm², for the two new faces together.", "The slab is bare and stoichiometric. A learned potential (PET-OMat, with Tb for Gd) chose its cut and starting positions, from which r²SCAN relaxed it. A reconstruction may have been missed, and no other thickness was tried.", "The remaining notes are on the crystal's structure and ground state.", "r²SCAN can choose the wrong magnetic order in a metal."], "caution": "The crystal's structure or ground state is in some doubt; see the notes after the results.", "values": {"surface_energy_J_per_m2": 0.91, "work_function_eV": 2.82, "tensile_surface_stress_averaged_over_directions_N_per_m": 1.3, "outer_atoms_move_out_from_slab_middle_A": {"Gd": -0.03}, "moment_within_spheres_of_topmost_atoms_μB": {"Gd": 7.0}, "their_moment_within_spheres_in_the_crystal_μB": {"Gd": 7.02}}, "structure": {"cell": {"a": 3.698, "c": 20.541}, "sites": [["Gd", "6c", 0, 0, 0.2705], ["C", "3a", 0, 0, 0], ["Cl", "3b", 0, 0, 0.5]], "relaxed_in": "r²SCAN", "starting_structure": "a calculated one from the Materials Project", "slab": {"atoms": 16, "thickness_A": 10.9, "surface_cell": {"a": 3.7, "b": 8.07, "gamma": 90.0}}}, "ground_state": {"method": "r²SCAN", "program": "dft", "energy_above_hull_meV_per_atom": 0, "magnetic_order": "ferromagnetic", "kind_of_order_is_decided_in_this_method": false}, "notes_on_the_results": {"notes": ["The remaining notes are on the crystal's structure and ground state.", "The magnetic order is undecided, since the lowest states are too close to rank with confidence."]}, "run_times": {"this_property": ["The learned potential PET-OMat, first guess at the structure, which DFT may not use (4 atoms): 8 s on 4 vCPUs (AMD EPYC).", "The learned potential PET-OMat, screening and relaxations of candidate slabs, 3 runs (at most 96 atoms): from 18 s (1 face) to 85 s (13 faces) on 16 vCPUs, summing to 2.1 min.", "r²SCAN relaxation in a fixed cell, 3 runs (spin-polarised, cell with vacuum): from 17 s (8 atoms, 100 k-points, 6 steps) to 54 s (16 atoms, 60 k-points, 5 steps) on 16 vCPUs (AMD EPYC), summing to 1.8 min.", "r²SCAN single point, 3 runs (spin-polarised): from 53 s (8 atoms, 225 k-points, cell with vacuum) to 2.7 min (4 atoms, 2,520 k-points) on 4 vCPUs (AMD EPYC), summing to 4.9 min.", "r²SCAN single point, 3 runs (spin-polarised): from 37 s (4 atoms, 2,640 k-points) to 60 s (16 atoms, 120 k-points, cell with vacuum) on 16 vCPUs (AMD EPYC), summing to 2.3 min.", "Together these used 2.0 vCPU-hours.", "These runs were for 3 cuts of its faces together."]}}